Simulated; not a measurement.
{"formula": "C12H2F8N2", "space_group": "P2_1/c", "property": "relaxed structure and formation energy", "method": {"name": "r²SCAN+rVV10", "program": "dft", "known_error": "On molecular and organic crystals with hydrogen in our tests, none with a Hubbard U, it put 14 formation energies 0.1 eV per atom below their measured enthalpies, and made volumes 5% too small, on average. Its competing phases and elements may have used any of our builds. Put on one zero, their energies agreed within 0.13 meV per atom in nine of ten, but about one magnetic run in fifty ended in another state."}, "notes": ["A learned potential took the relaxation's first steps, and DFT finished it. No distortion of lower symmetry was looked for, except any that an order of spins or orbitals brings, so the crystal may be unstable against one.", "The hull is built from a list of measured and predicted phases of these elements, in the same method. Most of those were relaxed by a learned potential and then loosely by DFT, which in a few left the potential's cell as it was.", "The cohesive energy is relative to free atoms, and not to free molecules.", "An organic compound can lie far above the hull and still keep, since its bonds change only over high barriers.", "The groups are judged by their atoms' distances, and leave out bonds to metals.", "A label such as C1 counts that element's sites, in the structure's order.", "The formation energy is relative to graphite, H₂ molecules, N₂ molecules and F₂ molecules.", "Our list of phases has no other structure of this formula, so none was compared."], "caution": "Some of these results are doubtful; see the notes after them.", "values": {"formation_energy_eV_per_atom": -0.544, "energy_above_hull_meV_per_atom": 382, "cohesive_energy_eV_per_atom": 5.29, "band_gap_eV": 1.76, "gap_is_direct": false, "least_direct_gap_eV": 1.78, "density_g_per_cm3": 2.08, "volume_Å3_per_atom": 10.87, "magnetic_order": "none", "covalent_groups_of_non_metals_per_formula_unit": {"C12H2F8N2": 1}, "dimensions_of_bonding": 0, "is_polar": false, "nearest_neighbours_Å": {"C–H": 1.08, "N–N": 1.27, "C–F": 1.33, "C–N": 1.39}, "neighbours": {"C1, C3, C4 and C6": "1 F at 1.33 to 1.34 Å and 2 C at 1.38 to 1.41 Å", "C2": "1 H at 1.08 Å and 2 C at 1.38 Å (C–C–C 118°)", "C5": "1 N at 1.39 Å and 2 C at 1.41 Å", "H": "1 C at 1.08 Å", "N": "1 N at 1.27 Å and 1 C at 1.39 Å (N–N–C 115°)", "F1, F2, F3 and F4": "1 C at 1.33 to 1.34 Å"}, "lowest_mixture_of_other_formulas": [{"formula": "C", "share_of_atoms": 0.429}, {"formula": "CF4", "space_group": "C2/c", "share_of_atoms": 0.357, "formation_energy_eV_per_atom": -2.036, "structure_is_from": "the Materials Project"}, {"formula": "NH4(HF)3F", "space_group": "R3c", "share_of_atoms": 0.143, "formation_energy_eV_per_atom": -1.365, "structure_is_from": "the Materials Project"}, {"formula": "N2", "space_group": "P4_2/mnm", "share_of_atoms": 0.071, "formation_energy_eV_per_atom": -0.047, "structure_is_from": "the Materials Project"}], "energy_above_that_mixture_meV_per_atom": 382}, "measured": ["Measured at 103 K: a = 6.210 Å, b = 9.729 Å, c = 10.370 Å and β = 118.35° (Saccone et al., Acta Crystallographica B, 2014; COD 2105727). The relaxed volume is 5.4% smaller. In the measured cell, the relaxed fractional coordinates put every atom but H within 0.11 Å of its measured place, and every H within 0.18 Å. A measured place of H is often rough, above all where it was found with X-rays, which hardly see H and put it too near the atom that it is bonded to.", "Measured: volume 11.49 Å³/atom (103 K, diffraction)."], "structure": {"cell": {"a": 6.059, "b": 9.566, "c": 10.425, "beta": 120.29}, "sites": [["C", "4e", 0.1001, 0.1656, 0.1892], ["C", "4e", 0.1148, 0.1947, 0.6612], ["C", "4e", 0.2215, 0.0645, 0.1526], ["C", "4e", 0.2576, 0.1586, 0.5967], ["C", "4e", 0.3589, 0.0991, 0.0813], ["C", "4e", 0.3789, 0.2422, 0.0573], ["H", "4e", 0.0199, 0.1158, 0.6901], ["N", "4e", 0.4591, 0.5141, 0.5436], ["F", "4e", 0.0304, 0.6264, 0.2443], ["F", "4e", 0.2015, 0.569, 0.6825], ["F", "4e", 0.2827, 0.024, 0.5719], ["F", "4e", 0.4815, 0.7128, 1]], "relaxed_in": "r²SCAN+rVV10", "before_relaxation": {"source": "a measured one from the Crystallography Open Database", "space_group": "P2_1/c", "cell": {"a": 6.21, "b": 9.729, "c": 10.37, "beta": 118.35}, "sites": [["C", "4e", 0.0998, 0.1661, 0.1856], ["C", "4e", 0.1145, 0.1969, 0.6566], ["C", "4e", 0.2232, 0.0664, 0.1519], ["C", "4e", 0.2599, 0.1624, 0.5938], ["C", "4e", 0.3626, 0.1, 0.0829], ["C", "4e", 0.3821, 0.2396, 0.0566], ["H", "4e", 0.0291, 0.125, 0.6791], ["N", "4e", 0.4765, 0.5116, 0.5517], ["F", "4e", 0.0353, 0.6277, 0.2504], ["F", "4e", 0.2028, 0.5654, 0.6823], ["F", "4e", 0.2854, 0.0299, 0.5679], ["F", "4e", 0.476, 0.7182, 1]]}}, "notes_on_the_results": {"notes": ["Its volume ends 5% smaller than in the measured structure from which it began. The calculation leaves out thermal and zero-point expansion.", "The strongest bonds, judged by their lengths, form separate C₁₂H₂N₂F₈ groups, and the shortest contact between those is H–F at 2.36 Å. Between atoms other than H it is F–F at 2.84 Å.", "No moments survive from a start with parallel spins.", "The band gap is indirect, from the zone-boundary point k = (0.5, 0, −0.5) to the zone-boundary point k = (0.5, 0, 0). The least direct gap lies at the zone-boundary point k = (0.5, 0, 0). Here k is in the reciprocal axes of the conventional cell.", "In our tests on crystals of molecules, so narrow a gap in r²SCAN+rVV10 was typically 25 to 40% narrower than HSE06's, which may itself be too narrow."]}, "run_times": {"relaxation_and_ground_state": ["The learned potential PET-MAD, first guess at the structure, which DFT may not use (48 atoms): 18 s on 4 vCPUs (Intel Xeon).", "r²SCAN+rVV10 single point (48 atoms, 20 k-points, spin-polarised): 24 s on 16 vCPUs (Intel Xeon).", "r²SCAN+rVV10 relaxation, 3 runs (48 atoms): from 9 s (20 k-points, 2 steps) to 40 s (20 k-points, 13 steps) on 16 vCPUs (Intel Xeon), summing to 79 s.", "r²SCAN+rVV10 single point with band energies, 3 runs (48 atoms, 20 k-points): from 32 s (bands at 47 k-points) to 42 s (bands at 58 k-points) on 16 vCPUs (Intel Xeon), summing to 1.8 min.", "Together these used 57 vCPU-minutes."]}}